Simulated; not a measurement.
{"formula": "TiFeSi2", "space_group": "Pbam", "property": "a calculation that gave no result", "of": {"calculation": "magnetocrystalline anisotropy", "settings": {"functional": "r2SCAN", "self-consistent": false}}, "method": {"name": "magnetocrystalline anisotropy, for the crystal as relaxed in r²SCAN", "program": "dft"}, "notes": ["The remaining notes are on the crystal's structure and ground state.", "r²SCAN can give a metal moments that are too large, or that the real one lacks, and can choose the wrong order."], "structure": {"cell": {"a": 8.588, "b": 9.379, "c": 7.628}, "sites": [["Ti", "4g", 0.1704, 0.1796, 0], ["Ti", "8i", 0.1709, 0.4554, 0.2378], ["Fe", "4e", 0, 0, 0.2451], ["Fe", "8i", 0.0859, 0.7496, 0.2492], ["Si", "4g", 0.0372, 0.6211, 0], ["Si", "4g", 0.1276, 0.8969, 0], ["Si", "4h", 0.0369, 0.6241, 0.5], ["Si", "4h", 0.1254, 0.9049, 0.5], ["Si", "8i", 0.1671, 0.1835, 0.3465]], "relaxed_in": "r²SCAN", "starting_structure": "a measured one from the Crystallography Open Database"}, "ground_state": {"method": "r²SCAN", "program": "dft", "energy_above_hull_meV_per_atom": 0, "magnetic_order": "antiferromagnetic"}, "notes_on_the_results": {"notes": ["The anisotropy is not settled, since the spins' response to spin–orbit coupling comes out unstable. An unstable response may be the method's fault, or the calculated collinear order may be no minimum."]}, "run_times": {"this_calculation": ["r²SCAN single point with force-theorem magnetic anisotropy, stopped by an error, 2 runs (48 atoms, 90 k-points, spin-polarised): 14 min each on 16 vCPUs (AMD EPYC).", "r²SCAN single point with force-theorem magnetic anisotropy, stopped by an error (48 atoms, 90 k-points, spin-polarised): 15 min on 32 vCPUs (AMD EPYC).", "Together these used 15 vCPU-hours."]}}